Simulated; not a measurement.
{"formula": "InBr3", "space_group": "C2/m", "property": "relaxed structure and ground state", "method": {"name": "PBE", "program": "dft", "in_general": "The crystal is relaxed with density functional theory in a plane-wave PAW code, using PBE, a GGA functional, with spin. DFT starts from a learned potential's guess (PET-MAD or PET-OMat) where that lies near the starting structure, and from the starting structure too where the guess goes far. A few collinear magnetic orders are tried wherever a moment survives, and the relaxation keeps the starting symmetry unless such an order lowers it. All this is at 0 K, for perfectly ordered crystals, without zero-point energy, spin–orbit coupling, a Hubbard U or long-range dispersion forces."}, "caution": "Some of these results are doubtful; see the notes after them.", "structure": {"cell": {"a": 6.933, "b": 12.008, "c": 7.583, "beta": 106.25}, "sites": [["In", "4g", 0, 0.1667, 0], ["Br", "4i", 0.2076, 0, 0.2162], ["Br", "8j", 0.2548, 0.1791, 0.7841]], "relaxed_in": "PBE", "starting_structure": "a measured one from the Crystallography Open Database", "before_relaxation": {"space_group": "C2/m", "cell": {"a": 6.646, "b": 11.641, "c": 6.633, "beta": 108.99}, "sites": [["In", "4g", 0, 0.1666, 0], ["Br", "4i", 0.2309, 0, 0.2462], ["Br", "8j", 0.2466, 0.1746, 0.7579]]}}, "values": {"volume_Å3_per_atom": 37.88, "density_g_per_cm3": 3.89, "formation_energy_eV_per_atom": -0.844, "band_gap_eV": 2.63, "least_direct_gap_eV": 2.7, "magnetic_order": "none"}, "measured": ["Measured at an unlisted temperature: a = 6.646 Å, b = 11.641 Å, c = 6.633 Å and β = 108.99° (Staffel and Meyer, Zeitschrift für anorganische und allgemeine Chemie 563, 27, 1988; COD 1539511). The relaxed volume is 24.9% larger. In the measured cell, the relaxed fractional coordinates put every atom within 0.21 Å of its measured place. One In atom's 6 nearest Br in the measured crystal lie at a mean of 2.66 Å, and in the relaxed one the same atoms lie at a mean of 2.73 Å. Either the calculation or the measurement may be at fault, since published coordinates are often much less sure than the cell."], "notes_on_the_results": {"notes": ["Relaxed InBr₃: space group C2/m, 8 atoms in the primitive cell, 37.88 Å³ per atom, 3.89 g/cm³", "Neighbours: In has 6 Br at 2.73 Å [InBr₆ octahedron, angles 86 to 95°]. Br1 has 2 In at 2.73 Å (94° apart). Br2 has 2 In at 2.73 Å (94° apart).", "The strongest bonds, judged by their lengths, form layers, and the shortest contact between those is Br–Br at 4.62 Å.", "Formation energy: −0.844 eV per atom, from tetragonal In (space group I4/mmm) and solid Br₂ (space group Cmce).", "Magnetism: no moments survive from a start with parallel spins.", "Band gap (PBE): 2.63 eV, indirect, from the zone-boundary point k = (0, 1, 0) to Γ. The least direct gap is 2.70 eV, at Γ. Here k is in the reciprocal axes of the conventional cell."], "on_the_method": {"caveats": ["Its layers, chains or molecules are all but unbound in this functional, so its volume probably depends on where the relaxation stopped."]}}, "run_times": {"this_calculation": ["PBE single point (8 atoms, 32 k-points, spin-polarised): 7 s on 4 vCPUs (AMD EPYC).", "PBE relaxation, 2 runs (8 atoms): 9 s (30 k-points, 2 steps) and 21 s (32 k-points, 9 steps) on 4 vCPUs (AMD EPYC).", "PBE relaxation (8 atoms, 135 k-points, 2 steps): 3 s on 16 vCPUs (AMD EPYC).", "PBE single point with band energies, 3 runs (8 atoms, 30 k-points): from 5 s (bands at 17 k-points) to 10 s (bands at 21 k-points) on 4 vCPUs, summing to 24 s.", "Together these used 4.9 vCPU-minutes."]}}